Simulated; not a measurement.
{"formula": "Ge4Se3S", "space_group": "P-1", "property": "point defect", "of": {"defect": "Ta on Ge's site", "site": ["Ge", "2i", 0.2415, 0.6162, 0.6207]}, "method": {"name": "HSE06 supercell at one k-point, with the atoms relaxed from where r²SCAN+rVV10 left them after a search in PBEsol, and corrected for its size, with r²SCAN+rVV10's changes of energy in a larger supercell of 144 atoms", "program": "VASP 6.6.1, with our DFT code for the band gap and the permittivities, and pydefect 0.10.1 for the correction", "known_error": "Twelve levels of V to Ni in five semiconductors, none an oxide or halide, lay 0.2 eV too near the valence band on average and up to 0.75; those tests had no larger supercell, no relaxation in the hybrid and no 4d or 5d guest. This method failed a later check on impurities of many sorts, though it would have passed without the cases in Ge. It missed 11 of 52 measured levels, and we allowed at most a fifth. With each missed one put at a band edge, it was off by 17% of the gap on average, and a guess of mid-gap by 24%. That leaves out 54 more, which it hadn't settled or hadn't been run for. Of the 33 in hosts other than Ge it missed 2, and was off by 9%, against that guess's 24%."}, "notes": ["Each charge's spin was chosen at a k-point that splits degenerate levels, and in PBEsol unless another came close there, so a higher one may be the true one. Only the nearest neighbours are listed, so longer bonds may be left out. An element's sites are numbered in the order in which the structure lists them.", "Spin–orbit coupling is left out, though it is strong in the 5d shell of Ta, so any level or spin that involves that shell is less sure.", "The remaining notes are on the crystal's structure and ground state.", "The gap in r²SCAN+rVV10 is typically 20 to 30% too narrow, by our tests."], "caution": "Some of these results are doubtful; see the notes after them.", "values": {"host_band_gap_eV": 1.46, "stable_charges": [3, 2, 1, 0, -1, -2], "transition_levels": [{"charges": "+3/+2", "above_valence_band_eV": 0.01, "below_conduction_band_eV": 1.46}, {"charges": "+2/+1", "above_valence_band_eV": 0.39, "below_conduction_band_eV": 1.07}, {"charges": "+1/0", "above_valence_band_eV": 0.75, "below_conduction_band_eV": 0.72}, {"charges": "0/-1", "above_valence_band_eV": 1.1, "below_conduction_band_eV": 0.36}, {"charges": "-1/-2", "above_valence_band_eV": 1.39, "below_conduction_band_eV": 0.07}], "capture_of_a_carrier": {"charge_before": 0, "captures": "hole", "zero_phonon_line_eV": 0.75, "relaxation_energy_eV": 0.23, "mean_phonon_energy_meV": 17, "huang_rhys_factor": null, "classical_barrier_to_nonradiative_capture_eV": 0.29, "emission_peak_if_radiative_eV": 0.52, "emission_width_at_300_K_eV": 0.26}}, "structure": {"cell": {"a": 5.877, "b": 5.877, "c": 11.481, "alpha": 101.78, "beta": 102.24, "gamma": 100.62}, "sites": [["Ge", "2i", 0.1279, 0.2457, 0.1247], ["Ge", "2i", 0.2415, 0.6162, 0.6207], ["Ge", "2i", 0.244, 0.8698, 0.3799], ["Ge", "2i", 0.3624, 0.255, 0.8678], ["Se", "2i", 0.2074, 0.6968, 0.1511], ["Se", "2i", 0.2975, 0.8065, 0.8499], ["Se", "2i", 0.3034, 0.2988, 0.3547], ["S", "2i", 0.1889, 0.2113, 0.6501]], "relaxed_in": "r²SCAN+rVV10", "starting_structure": "an ordered model of a disordered alloy, made by putting other elements into a structure from the Materials Project or the Crystallography Open Database and relaxing it with the learned potential PET-OMat"}, "ground_state": {"method": "r²SCAN+rVV10", "program": "our DFT code", "energy_above_hull_meV_per_atom": 31, "magnetic_order": "none"}, "notes_on_the_results": {"notes": ["Charges from +3 to −3 were calculated, in a supercell of 64 atoms whose images lie 11.8 Å apart. There, at one mean-value k-point, away from Γ, VASP relaxed 104 defect structures with PBEsol, and then, with r²SCAN+rVV10, the best at each charge that the defect held. A relaxation stops, often at its first step in the second functional, once it is predicted to gain under 4 meV more in the first or 8 meV in the second, and that gain is counted. One that runs out of steps may have up to 50 meV left. The size correction (after Kumagai and Oba) uses a static permittivity of 17 to 22 by axis. Each of three sites of Ge had its own search through the charges. The numbers here are for the site Ge2, on which the defect costs least in r²SCAN+rVV10, to within 0.05 eV, at a charge of 0. Of the four sites that Ge has, only three were calculated.", "VASP then relaxed the perfect cell and seven of the defect's structures in HSE06, on the same lattice but without dispersion forces. The perfect cell's atoms moved by up to 0.01 Å, which gained 0.02 eV, and the defect's structures were given the same moves beforehand. The valence-band top is the perfect cell's highest level, moved by r²SCAN's step from its k-point to the true top. The gap of 1.46 eV is HSE06's by our DFT code on r²SCAN's structure, plus the 0.01 eV by which relaxing widened it at the cell's k-point.", "With r²SCAN+rVV10, VASP also relaxed the states that are stable or nearly so in a larger supercell, of 144 atoms whose images lie 15.6 Å apart, and corrected them likewise. That changed their energies by −0.13 eV at +3, −0.06 eV at +2, −0.06 eV at +1, −0.08 eV at 0, −0.08 eV at −1 and −0.14 eV at −2. HSE06 wasn't run in that cell, and its energies at those charges are given the same changes.", "As the Fermi level rises through the gap, the defect's charge goes from +3 to +2, then +1, then 0, then −1, then −2. (+3/+2) lies 0.01 eV above the valence-band top and 1.46 eV below the conduction-band bottom. (+2/+1) lies 0.39 eV above the valence-band top and 1.07 eV below the conduction-band bottom. (+1/0) lies 0.75 eV above the valence-band top and 0.72 eV below the conduction-band bottom. (0/−1) lies 1.10 eV above the valence-band top and 0.36 eV below the conduction-band bottom. (−1/−2) lies 1.39 eV above the valence-band top and 0.07 eV below the conduction-band bottom.", "Counting from the valence-band top, the study from r²SCAN+rVV10's energies, in HSE06's gap of 1.45 eV on r²SCAN's structure, has (+3/+2) at 0.01 eV; (+2/+1) at 0.37 eV; (+1/0) at 0.65 eV; (0/−1) at 0.97 eV; (−1/−2) at 1.24 eV.", "At a charge of +3, it has 1 S at 2.28 Å and 4 Se at 2.58 to 2.81 Å, where Ge had 1 S at 2.44 Å and 2 Se at 2.56 Å, and lies 0.5 Å off the site. At a charge of +2, with one unpaired electron and 78% of the atoms' spin on one Ta, it has 1 S at 2.36 Å, 4 Se at 2.64 to 2.83 Å and 1 Ge at 2.84 Å, where Ge had 1 S at 2.44 Å and 2 Se at 2.56 Å, and lies 0.5 Å off the site. At a charge of +1, with two unpaired electrons and 78% of the atoms' spin on one Ta, it has 1 S at 2.48 Å, 4 Se at 2.68 to 2.97 Å and 2 Ge at 2.83 to 2.95 Å, where Ge had 1 S at 2.44 Å and 2 Se at 2.56 Å, and lies 0.6 Å off the site. At a charge of 0, with three unpaired electrons and 73% of the atoms' spin on one Ta, it has 1 S at 2.50 Å, 3 Se at 2.61 to 2.71 Å and 2 Ge at 2.79 to 2.82 Å, where Ge had 1 S at 2.44 Å and 2 Se at 2.56 Å, and lies 0.8 Å off the site. At a charge of −1, with two unpaired electrons and 77% of the atoms' spin on one Ta, it has 1 S at 2.49 Å, 3 Se at 2.60 to 2.71 Å and 2 Ge at 2.65 Å, where Ge had 1 S at 2.44 Å and 2 Se at 2.56 Å, and lies 0.8 Å off the site.", "The defect's own relaxation in HSE06 gained 0.04 eV at +3, 0.02 eV at +2, 0.02 eV at +1, 0.03 eV at 0, 0.02 eV at −1, 0.02 eV at −2 and 0.03 eV at −3.", "At a charge of 0 the defect can capture a hole from the valence-band top, which frees 0.75 eV. The atoms then move, by 10.3 amu^½ Å in mass-weighted distance, and give 0.23 eV to phonons, so the emission peaks at 0.52 eV. Of that relaxation, 0.05 eV is the correction for the cell's size, mostly for the ions' polarisation beyond it. The motion and its forces are only those within the cell. By the forces that set off that motion, the phonons' mean energy is 17 meV, and so the Huang–Rhys factor is 13. That makes the band 0.15 eV wide at half its height in the cold, and 0.26 eV at 300 K. The two states' parabolas cross 0.29 eV up, which is the classical barrier to capture without light. Any error in HSE06's gap passes into these energies. Stiff modes rule the phonons' mean energy, and far softer ones the atoms' motion, so that Huang–Rhys factor can't be trusted. This isn't the light of a transition within Ta's own d or f shells, which wasn't calculated. In our one test, HSE06 put the emission of C in GaN 0.6 eV too low.", "Where Ta has a partly filled d or f shell, its levels are less sure, since its starting structures and spins come from semilocal functionals, and a hybrid too can misplace such a shell. That near the valence-band top, and at so high a charge, (+3/+2) may not lie in the gap at all, given the error of the correction for the cell's size. That near the conduction-band bottom, and at so high a charge, (−1/−2) may not lie in the gap at all, given the error of the correction for the cell's size.", "The levels on the other sites are only for information, and are from r²SCAN+rVV10's energies in the first supercell, counted from HSE06's valence-band top. On Ge3 it costs 0.14 eV more in mid-gap, and has (+3/+2) at 0.13 eV; (+2/+1) at 0.21 eV; (+1/0) at 0.56 eV; (0/−1) at 0.88 eV; (−1/−2) at 1.21 eV. On Ge1 it costs 0.36 eV more in mid-gap, and has (+2/+1) at 0.37 eV; (+1/0) at 0.60 eV; (0/−1) at 1.00 eV; (−1/−2) at 1.33 eV.", "In r²SCAN another spin lay about as low at a charge of 0 and −1. The hybrid may not have been run with that spin, so such a charge may be more stable than it seems here.", "The functionals r²SCAN+rVV10, HSE06 and DD-RSH-CAM agree that this defect can turn positive (a donor level) or negative (an acceptor level), but not on its charges: in r²SCAN+rVV10 and HSE06 it is stable at a charge of +3, +2, +1, 0, −1 and −2; in DD-RSH-CAM at +2, +1, 0, −1 and −2. A level counts here however deep it is, and needn't dope the crystal. Of the levels that can be compared, (0/−1) differs most: r²SCAN+rVV10, HSE06 and DD-RSH-CAM put it 67%, 75% and 77% of the way up their gaps, and differ by 10% of the gap. These results aren't independent: each hybrid starts from r²SCAN+rVV10's structures and spins and tries no other charge, and r²SCAN+rVV10 takes HSE06's band edges."]}, "run_times": {"this_property": ["Our DFT code, r²SCAN single point (16 atoms, 32 k-points): 13 s on 4 vCPUs (AMD EPYC).", "Our DFT code, r²SCAN single point (16 atoms, 140 k-points): 18 s on 16 vCPUs (AMD EPYC).", "Our DFT code, r²SCAN single point with band energies, 3 runs (16 atoms): from 8 s (60 k-points, bands at 4 k-points) to 20 s (32 k-points, bands at 133 k-points) on 16 vCPUs (AMD EPYC), summing to 41 s.", "Our DFT code, r²SCAN single point with band energies (16 atoms, 32 k-points, bands at 15 k-points): 17 s on 4 vCPUs (AMD EPYC).", "Our DFT code, HSE06 single point with band energies (16 atoms, 60 k-points, bands at 9 k-points): 6.8 min on 32 vCPUs (AMD EPYC).", "Our DFT code, r²SCAN DFPT Γ-point phonons, permittivity and Born charges with their ground state (16 atoms, 84 k-points, 216-point k-mesh for the density and further k-points of its own for the field's response): 7.6 min on 16 vCPUs (AMD EPYC).", "pydefect, finite-size charge corrections, 128 runs: 1 to 5 s each on 4 vCPUs (AMD EPYC), summing to 5.3 min.", "Its runs, timed or not, include those on the perfect crystal, and the semilocal search for the defect's structures."]}}